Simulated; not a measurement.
{"formula": "Mg2HfZr2", "space_group": "I4/mmm", "property": "plasma frequency and Fermi velocity", "method": {"name": "r²SCAN", "program": "The DFT code and BoltzTraP2 26.3.1", "known_error": "In our tests on 28 metals, its plasma frequencies missed the measured ones by 13% in the median and were mostly too high, most of all in the magnets Fe and FeSn, at 1.7 and 2.6 times the measured."}, "notes": ["BoltzTraP2 interpolated the bands from 456 irreducible k-points. The sums over the Fermi surface are at 300 K, without spin–orbit coupling. The plasma frequency is Drude's, unscreened. All electrons are taken to have one mean free path λ, which isn't calculated. Correlations that make electrons heavier are left out."], "structure": {"cell": {"a": 3.174, "c": 22.532}, "sites": [["Mg", "4e", 0, 0, 0.2014], ["Hf", "2a", 0, 0, 0], ["Zr", "4e", 0, 0, 0.402]], "relaxed_in": "r²SCAN", "starting_structure": "a calculated one from the Alexandria database"}, "values": {"plasma_frequency_eV": 3.85, "rms_fermi_velocity_1e5_m_per_s": 4.38, "resistivity_times_mean_free_path_1e-16_ohm_m2": 15.8, "lowest_plasma_frequency_eV": 2.92, "highest_plasma_frequency_eV": 4.23, "resistivity_times_mean_free_path_along_best_axis_1e-16_ohm_m2": 12.9, "resistivity_times_mean_free_path_along_worst_axis_1e-16_ohm_m2": 28.7}, "ground_state": {"method": "r²SCAN", "program": "dft", "energy_above_hull_meV_per_atom": 0, "magnetic_order": "none"}, "notes_on_the_results": {"notes": ["The plasma frequency is 4.23 eV in the ab plane and 2.92 along c, with a root mean square of 3.85. On their own k-mesh, these sums have 0.67 states per eV and atom at the Fermi level.", "The resistivity times λ is 12.9 × 10⁻¹⁶ Ω m² in the ab plane and 28.7 along c, with a harmonic mean of 15.8."]}, "run_times": {"this_property": ["r²SCAN single point with band energies, 4 runs (5 atoms, 400 k-points): from 11 s (bands at 72 k-points) to 21 s (bands at 320 k-points) on 4 vCPUs (AMD EPYC), summing to 70 s.", "r²SCAN single point with band energies (5 atoms, 400 k-points, bands at 456 k-points): 9 s on 16 vCPUs (AMD EPYC).", "BoltzTraP2, band interpolation and Boltzmann transport, 3 runs (5 atoms, 4 bands): from 4 s (72 irreducible k-points) to 5 s (456 irreducible k-points) on 4 vCPUs (Intel Xeon), summing to 14 s.", "Together these used 8.0 vCPU-minutes."]}}